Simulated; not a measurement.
{"formula": "URu2Si2", "space_group": "I4/mmm", "property": "relaxed structure and ground state", "method": {"name": "LDA", "program": "dft", "in_general": "The crystal is relaxed with density functional theory in a plane-wave PAW code, using LDA, the local density approximation, with spin. DFT starts from a learned potential's guess (PET-MAD or PET-OMat) where that lies near the starting structure, and from the starting structure too where the guess goes far. A few collinear magnetic orders are tried wherever a moment survives, and the relaxation keeps the starting symmetry unless such an order lowers it. All this is at 0 K, for perfectly ordered crystals, without zero-point energy, spin–orbit coupling, a Hubbard U or long-range dispersion forces.", "caveats": ["The moments on uranium are the spins alone, without the orbital moment, which opposes the spin and is usually as large or larger. The real moments on uranium, and their order, may be quite different, and in many such metals they vanish.", "Spin–orbit coupling, which is left out, splits the 5f bands of uranium, and DFT can miss strong correlation in them, so the real states at the Fermi level may be quite different.", "Its PAW files were made for PBE, and in tests two programs' LDA formation energies typically differed by 0.01 eV per atom, and by 0.02 in oxides."]}, "notes": ["The moments on uranium are the spins alone, without the orbital moment, which opposes the spin and is usually as large or larger. The real moments on uranium, and their order, may be quite different, and in many such metals they vanish.", "Uranium has no stable isotope, so this crystal is radioactive."], "structure": {"cell": {"a": 4.072, "c": 9.406}, "sites": [["U", "2a", 0, 0, 0], ["Ru", "4d", 0, 0.5, 0.25], ["Si", "4e", 0, 0, 0.3745]], "relaxed_in": "LDA", "starting_structure": "a measured one from the Crystallography Open Database", "before_relaxation": {"space_group": "I4/mmm", "cell": {"a": 4.13, "c": 9.6}, "sites": [["U", "2a", 0, 0, 0], ["Ru", "4d", 0, 0.5, 0.25], ["Si", "4e", 0, 0, 0.371]]}}, "values": {"volume_Å3_per_atom": 15.6, "density_g_per_cm3": 10.57, "formation_energy_eV_per_atom": -0.589, "band_gap_eV": 0.0, "magnetic_order": "antiferromagnetic", "net_spin_moment_μB_per_formula_unit": 0.0, "largest_atomic_spin_moment_μB": 1.3}, "measured": ["Measured at an unlisted temperature: a = 4.130 Å and c = 9.600 Å (Burlet et al., Journal of Magnetism and Magnetic Materials 108, 202, 1992; COD 1539916). The relaxed volume is 4.8% smaller. In the measured cell, the relaxed fractional coordinates put every atom within 0.04 Å of its measured place. One Si atom's nearest Si in the measured crystal lies at 2.48 Å, and in the relaxed one those two lie 2.36 Å apart. Either the calculation or the measurement may be at fault, since published coordinates are often much less sure than the cell."], "notes_on_the_results": {"notes": ["Relaxed URu₂Si₂: space group I4/mmm, 5 atoms in the primitive cell, 15.60 Å³ per atom, 10.57 g/cm³", "Neighbours: U has 8 Ru at 3.11 Å and 8 Si at 3.11 Å [2 more Si at 3.52 Å]. Ru has 4 Si at 2.35 Å, 4 Ru at 2.88 Å and 4 U at 3.11 Å. Si has 4 Ru at 2.35 Å, 1 Si at 2.36 Å and 4 U at 3.11 Å [1 more U at 3.52 Å].", "Formation energy: −0.589 eV per atom, from α-U (space group Cmcm), hcp Ru (space group P6_3/mmc) and Si (space group Fd-3m).", "Magnetism: antiferromagnetic, with no net moment. Spins are opposed in all of the U–U pairs at 4.07 Å and in half at 5.51 Å. The spins form alternating (110) layers, 2.9 Å apart. The moments within atomic spheres, whose radii are about 0.4 of each atom's shortest bond and so grow with it, are U ±1.30 μB.", "This is the lowest state found from five collinear starts. On the structure relaxed from parallel spins, rougher runs with fewer k-points give the states these energies in meV per U, by the share of U–U pairs that are opposed: this order (all at 4.07 Å), −16.8; half at 4.07 Å, −0.1; parallel, 0; no moments, +14.2. With each relaxed and with the full k-points, this state lies 15.5 meV per U below parallel spins.", "Band gap (LDA): none, so it is a metal. The density of states at the Fermi level, averaged over about 0.1 eV, is 1.05 per eV per atom. Spin–orbit coupling, which is left out, splits the 5f bands of uranium, and DFT can miss strong correlation in them, so the real states at the Fermi level may be quite different."]}, "run_times": {"this_calculation": ["LDA single point, 12 runs: from 3 s (5 atoms, 400 k-points, light settings) to 84 s (10 atoms, 576 k-points, spin-polarised) on 4 vCPUs, summing to 4.3 min.", "LDA relaxation (5 atoms, 512 k-points, spin-polarised, 5 steps): 50 s on 4 vCPUs (Intel Xeon).", "LDA relaxation (10 atoms, 576 k-points, spin-polarised, 4 steps): 76 s on 16 vCPUs (AMD EPYC).", "LDA single point with band energies (10 atoms, 576 k-points, bands at 240 k-points, spin-polarised): 22 s on 16 vCPUs (AMD EPYC).", "Together these used 47 vCPU-minutes."]}}